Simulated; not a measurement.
{"formula": "BaSrCoWO6", "space_group": "R3m", "property": "magnetic ordering temperature, exchange couplings and magnons", "method": {"name": "r²SCAN+U (U = 2.3 eV on Co and 3 eV on W) fit to collinear orders' energies, with a classical Monte Carlo", "program": "The DFT code and UppASD 6.0.2", "known_error": "On oxides and fluorides with a U it was mostly too low, and came within a quarter of the measured ordering temperature for 7 of 9 in our first test but only 1 of 11 in a second, where it gave 0.1 to 2 times the measured one, and it was far too high for a ferromagnetic iodide."}, "notes": ["The couplings are from the energies of collinear orders, with the relaxed crystal held. 14 runs were made, in cells of up to 40 atoms. The k-meshes have 16 to 32 points.", "The magnons are from linear spin-wave theory without anisotropy.", "The Curie–Weiss temperature is much rougher than an ordering temperature, and can have the wrong sign where couplings compete.", "A coupling's neighbours are the number of such pairs that an atom of its first site has, on average.", "With the same couplings, quantum spins S would have mean-field and Curie–Weiss temperatures (S + 1)/S times as large as these classical ones.", "With a U the couplings and magnons may still be too strong. Classical spins order too low, which can hide that in the temperature.", "The values leave out spin–orbit coupling.", "The remaining notes are on the crystal's structure and ground state.", "In our tests on oxides, the gap in r²SCAN with a U missed measured ones by 0.5 eV on average, and was about as often too wide as too narrow.", "r²SCAN+U can choose the wrong magnetic order, or give one to a crystal that really has none.", "With a U, an order of the d orbitals can distort a crystal far more than it really does."], "caution": "Some of these results are doubtful; see the notes after them.", "values": {"neel_temperature_K": null, "mean_field_temperature_K": 33, "curie_weiss_temperature_K": -33, "model_keeps_the_order": true, "magnon_bandwidth_meV": 5.7, "fastest_magnon_speed_km_per_s": 4.9, "slowest_magnon_speed_km_per_s": 0.46, "mean_spins_with_what_they_induce_μB": {"Co": 3.0}, "chief_couplings": [{"pair": "Co–Co", "distance_Å": 5.68, "neighbours": 4, "spins": "opposed", "J_meV": -0.04}, {"pair": "Co–Co", "distance_Å": 8.04, "neighbours": 4, "spins": "opposed", "J_meV": -2.11}]}, "structure": {"cell": {"a": 5.68, "c": 13.939}, "sites": [["Ba", "3a", 0, 0, 0], ["Sr", "3a", 0, 0, 0.4983], ["Co", "3a", 0, 0, 0.7494], ["W", "3a", 0, 0, 0.2495], ["O", "9b", 0.1591, 0.8409, 0.3295], ["O", "9b", 0.1741, 0.8259, 0.8365]], "relaxed_in": "r²SCAN+U (U = 2.3 eV on Co and 3 eV on W)", "starting_structure": "a calculated one from the Materials Project"}, "ground_state": {"method": "r²SCAN+U", "program": "dft", "energy_above_hull_meV_per_atom": 12, "magnetic_order": "antiferromagnetic"}, "notes_on_the_results": {"notes": ["They are fitted to E = −Σ J e·e over pairs of unit vectors, so a positive J favours parallel spins. There are 5 couplings, out to 8.0 Å, which take in those of longer bonds. Of the couplings, 3 are too small to tell from none, and taken as none. The fit has no separate term for one bond within that reach, at 8.04 Å, so its coupling is either missing or taken in by others. The fit misses the energies by 0.06 meV per spin, where those energies span 8.6 meV per spin.", "All of one atom's couplings add up to: Co +8.58 meV. In such a sum each counts as positive where it favours this order. In the model, parallel spins lie 8.6 meV per spin above this order, with the structure held.", "In the model this order is stable against every small turn, so no spiral, canting or other order lies lower.", "In a classical Monte Carlo (UppASD) it orders at 19 K, against 33 K in mean field. In one direction the order has next to no stiffness, so the Monte Carlo's figure depends much on the shape of the sample that was simulated, and isn't given as a value.", "The remaining notes are on the crystal's structure and ground state.", "The crystal's structure is within 0.1 Å of space group F-43m.", "The crystal's relaxation began in space group F-43m with 10 atoms in the primitive cell, and didn't keep that symmetry."]}, "run_times": {"this_property": ["r²SCAN+U single point, 2 runs (20 atoms, 32 k-points, spin-polarised): 29 to 30 s each on 4 vCPUs (AMD EPYC).", "r²SCAN+U single point, 12 runs (40 atoms, 16 k-points, spin-polarised): 22 to 37 s each on 16 vCPUs (AMD EPYC), summing to 5.9 min.", "UppASD, classical Heisenberg Monte Carlo temperature scan with the model's ground state and spin waves (2 spins and 8 couplings per cell, supercells of some thousands of spins): 17 s on 16 vCPUs (Intel Xeon).", "Together these used 1.7 vCPU-hours."]}}